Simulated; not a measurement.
{"formula": "CdSnAs2", "space_group": "I-42d", "property": "point defect", "of": {"defect": "Ho on Cd's site"}, "method": {"name": "r²SCAN+rVV10 supercell at one k-point, searched from several starting structures in PBEsol, corrected for its size, and set against HSE06's band edges, with the energies of the states that are stable or nearly so from a larger supercell of 96 atoms, with the 4f electrons of Ho held in the core, as many as Ho³⁺ has", "program": "VASP 6.6.1, with our DFT code for the band edges and the permittivity, and pydefect 0.10.1 for the correction", "known_error": "This sort of defect wasn't checked systematically, but donors' levels deeper than 0.1 eV were 0.4 eV from measured ones on average, and anion vacancies' 0.6 eV; any level at which the 4f shell of Ho gains or loses an electron is missing, and so is any charge that needs one; formation energies were 0.5 eV off for Schottky and Frenkel pairs, nearly all in halides, and a like calculation of neutral oxygen vacancies was 0.8 eV off; those tests had no larger supercell and no host whose gap r²SCAN closes."}, "notes": ["Charges from +1 to −1 were calculated, in a supercell of 48 atoms whose images lie 11.4 Å apart. There, at one mean-value k-point, away from Γ, VASP relaxed eight defect structures with PBEsol, and then, with r²SCAN+rVV10, the best at each charge that the defect held. A relaxation stops, often at its first step in the second functional, once it is predicted to gain under 4 meV more in the first or 8 meV in the second, and that gain is counted. One that runs out of steps may have up to 50 meV left. The size correction (after Kumagai and Oba) uses a static permittivity of 15.5 to 17.0 by axis, from our DFT code's perturbation theory with r²SCAN. That functional gives this crystal next to no gap, so the permittivity is a rough one, from a coarse k-mesh that avoids the points of high symmetry.", "The values leave out spin–orbit coupling."], "caution": "Some of these results are doubtful; see the notes after them.", "structure": {"cell": {"a": 6.116, "c": 11.964}, "sites": [["Cd", "4a", 0, 0, 0], ["Sn", "4b", 0, 0, 0.5], ["As", "8d", 0.2541, 0.25, 0.125]], "relaxed_in": "r²SCAN+rVV10", "starting_structure": "a calculated one from the Materials Project"}, "values": {"host_band_gap_eV": 0.27, "stable_charges": [1, 0], "transition_levels": [{"charges": "+1/0", "above_valence_band_eV": 0.27, "below_conduction_band_eV": 0.0, "kind": "shallow donor"}], "formation_energy_with_fermi_level_at_valence_band_top_eV": {"+1": 1.23, "0": 1.5}, "formation_energy_with_fermi_level_in_mid_gap_eV": 1.36, "growth_for_these_energies": {"favours_the_defect": "most", "chemical_potentials_from_elements_at_0_K_eV": {"Ho": -3.55, "Cd": -0.44}, "in_equilibrium_with": ["solid HoAs from the Materials Project", "solid SnAs from the Materials Project"]}}, "ground_state": {"method": "r²SCAN+rVV10", "program": "our DFT code", "energy_above_hull_meV_per_atom": 0, "magnetic_order": "none"}, "notes_on_the_results": {"notes": ["Aligned by the mean electrostatic potential, HSE06's valence-band top lies 0.14 eV below r²SCAN+rVV10's, and its conduction-band bottom 0.11 eV above r²SCAN+rVV10's, whose gap is 0.02 eV with the supercell's settings. Since its bands meet or nearly do, r²SCAN+rVV10's edges needn't be the same states as HSE06's, so whatever rests on them is rough. Unless it is said below, a deep level stays put while those edges move, so its depth changes by that edge's shift.", "With r²SCAN+rVV10, VASP also relaxed the states that are stable or nearly so in a larger supercell, of 96 atoms whose images lie 14.3 Å apart, and corrected them likewise. That changed their energies by +0.03 eV at +1. The results include those changes, while the structures and any other state's energy are the first cell's. Counting from the valence-band top, the first cell alone gave (+1/0) shallow, under 0.01 eV from the conduction-band bottom by a hydrogen-like model.", "The level (+1/0) is shallow: no deeper state of its electron was found by a search that began in PBEsol, and a hydrogen-like model with a calculated band mass of 0.051 free-electron masses binds it by under 0.01 eV.", "At a charge of +1, it has 4 As at 2.76 Å, where Cd had 4 As at 2.64 Å.", "The 4f electrons of Ho are held in the core, so any band edge, level or trapping that they would bring is left out. At a charge of −1 the extra electrons spread widely from each of the search's usual starting structures that settled in PBEsol, whose conduction band lies too low. So two distorted starting structures were relaxed again at a k-point where that band lies 0.37 eV higher. The lowest structure that kept those electrons localised was relaxed in r²SCAN+rVV10 at the usual k-point, and kept them there too.", "With the Fermi level at the valence-band top, the formation energy is 3.67 eV at a charge of −1. By these runs that charge is never stable, and in a larger cell the defect may not keep it.", "With so narrow a gap in r²SCAN the bands are far from parabolic, so the band mass is rough, and so is a shallow level's depth. Only the nearest neighbours are listed, so longer bonds may be left out.", "The remaining notes are on the crystal's structure and ground state.", "The ground state's bands, in r²SCAN+rVV10, touch or overlap only slightly, and that functional can close a real gap."]}, "run_times": {"this_property": ["Our DFT code, r²SCAN single point, 2 runs (8 atoms): 5 s (75 k-points) and 12 s (432 k-points) on 4 vCPUs (AMD EPYC).", "Our DFT code, r²SCAN single point with band energies, 2 runs (8 atoms, 200 k-points): 11 s (bands at 112 k-points) and 23 s (bands at 301 k-points) on 16 vCPUs (Intel Xeon).", "Our DFT code, r²SCAN single point with band energies, 3 runs (8 atoms): from 7 s (75 k-points, bands at 4 k-points) to 15 s (200 k-points, bands at 15 k-points) on 4 vCPUs (AMD EPYC), summing to 31 s.", "Our DFT code, HSE06 single point (8 atoms, 75 k-points): 20 s on 16 vCPUs (AMD EPYC).", "Our DFT code, HSE06 single point with band energies, 3 runs (8 atoms, 75 k-points, bands at 3 k-points): 41 to 86 s each on 16 vCPUs, summing to 3.5 min.", "Our DFT code, r²SCAN DFPT permittivity and Born charges with their ground state (8 atoms, 32 k-points): 4.8 min on 4 vCPUs (AMD EPYC).", "Our DFT code, r²SCAN DFPT Γ-point phonons with their ground state (8 atoms, 32 k-points): 13 min on 4 vCPUs (AMD EPYC).", "pydefect, finite-size charge corrections, 10 runs: 2 to 3 s each on 4 vCPUs (AMD EPYC), summing to 22 s.", "Its runs, timed or not, include those on the perfect crystal, and any on an element, but not those behind its hull of competing phases."]}}